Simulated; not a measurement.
{"formula": "HfGeO4", "space_group": "I4_1/amd", "property": "band gap under pressure", "method": {"name": "r²SCAN, from cells of slightly less and more volume with the shape and atoms relaxed, at 0 K", "program": "dft", "known_error": "In our tests of r²SCAN on nine mostly stiff crystals without moments, the gap's dE/d ln V was on average 1.0 eV from the measured one and its dE/dP 7 meV per GPa, though a soft crystal's error per GPa can be many times that."}, "notes": ["The slopes leave out spin–orbit coupling, which can change them.", "The remaining notes are on the crystal's structure and ground state.", "The gap in r²SCAN is typically 20 to 30% too narrow, by our tests."], "caution": "The crystal's structure or ground state is in some doubt; see the notes after the results.", "values": {"gap_slope_with_pressure_meV_per_GPa": 33.3, "gap_slope_with_log_volume_eV": -7.3, "least_direct_gap_slope_with_log_volume_eV": -7.3, "hydrostatic_bulk_modulus_GPa": 219}, "measured": ["Measured on HfGeO4 (I41/a): bulk modulus 242 GPa (high-pressure angle-dispersive powder X-ray diffraction).", "Measured on HfGeO4 (I41/a): bulk modulus 242 GPa."], "structure": {"origin_choice": 2, "cell": {"a": 6.671, "c": 6.258}, "sites": [["Hf", "4a", 0, 0.75, 0.125], ["Ge", "4b", 0, 0.25, 0.375], ["O", "16h", 0, 0.0624, 0.1814]], "relaxed_in": "r²SCAN", "starting_structure": "a calculated one from the Open Quantum Materials Database"}, "ground_state": {"method": "r²SCAN", "program": "dft", "energy_above_hull_meV_per_atom": 20, "band_gap_eV": 5.06, "band_gap_with_spin_orbit_eV": 5.06, "magnetic_order": "none"}, "notes_on_the_results": {"notes": ["With 2% less and more volume (steps of 0.02 in ln V), and the shape and atoms relaxed, the pressure changes by +4.60 and −4.18 GPa, which is a bulk modulus of 219 GPa. Each 1% of volume changes a by 0.39% and c by 0.22%.", "The r²SCAN gap changes by +147 meV when squeezed and by −145 meV when stretched, so dE/d ln V is −7.30 eV and dE/dP is 33.3 meV per GPa.", "The gap stays direct, so the least direct gap has nearly the same slope.", "The remaining notes are on the crystal's structure and ground state.", "The crystal lies 20 meV per atom above another structure of this formula, a measured one (COD 1001684) in space group I4_1/a."]}, "run_times": {"this_property": ["r²SCAN relaxation in a fixed cell, 5 runs (12 atoms, 256 k-points): from 5 s (1 step) to 10 s (3 steps) on 16 vCPUs, summing to 40 s.", "r²SCAN single point with band energies, 3 runs (12 atoms, 4×4×4 k-mesh, bands at 38 k-points): 8 to 9 s each on 4 vCPUs (AMD EPYC), summing to 26 s.", "Together these used 12 vCPU-minutes."]}}